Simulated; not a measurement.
{"formula": "V5S8", "space_group": "P312", "property": "orbital make-up of the electronic states", "method": {"name": "r²SCAN+rVV10, with Löwdin's projections of the states", "program": "our DFT code", "known_error": "In our tests on 61 crystals, our DFT code and VASP agreed within 0.05 eV on a centre and 1 point on a share nine times in ten, but another choice of orbitals often changes a share by 10 to 60% of itself, and typically moves a centre by 0.1 eV, or by 0.3 for an early metal's d and 0.7 for a metal's p."}, "notes": ["Our DFT code projects the states on free atoms' orbitals, made orthogonal by Löwdin's method, and our own script averages over energy, so counts and shares are approximate.", "A shell's centre is the mean energy of the middle 80% of its filled states, over all its element's atoms, and its marks are the means around their 10% and 90% points. Its count includes its share of the bonds, so a formally empty shell has one too.", "Energies are from the Fermi level, and states are counted down to −17 eV. A shell may have gaps between its marks, so its centre is a mean and needn't be a level. Weight in a distant band can pull a mark far out, and the centre too.", "Densities of states are of both spins, and are converged to about 5%, except beside narrow peaks and in dips. Those at the Fermi level are averaged over about 0.1 eV, so beside a steep edge they take in its tail.", "The rest of the states lies in shells that aren't named, such as most elements' outer s, or in no orbital, as between the atoms. Most metals' empty p shells aren't projected on, so their neighbours' counts and shares take in part of that weight.", "The remaining notes are on the crystal's structure and ground state.", "Without a U, r²SCAN+rVV10 can turn an insulating sulfide or selenide with moments into a metal, as r²SCAN did GaV₄S₈ in our tests, though most such metals had no gap in HSE06 either.", "r²SCAN+rVV10 can give a metal moments that are too large, or that the real one lacks, and can choose the wrong order.", "r²SCAN's large moments on V made several metals' volumes over 5% too large in our tests."], "caution": "The crystal's structure or ground state is in some doubt; see the notes after the results.", "structure": {"cell": {"a": 5.543, "c": 23.675}, "sites": [["V", "1a", 0, 0, 0], ["V", "2g", 0, 0, 0.126], ["V", "2g", 0, 0, 0.3775], ["V", "2h", "1/3", "2/3", 0.1251], ["V", "2h", "1/3", "2/3", 0.2512], ["V", "2h", "1/3", "2/3", 0.3778], ["V", "2i", "2/3", "1/3", 0.1255], ["V", "2i", "2/3", "1/3", 0.3775], ["S", "6l", 0.0013, 0.3345, 0.6845], ["S", "6l", 0.3333, -0.0012, 0.5614], ["S", "6l", 0.3344, 0.0008, 0.064], ["S", "6l", 0.3343, 0.0014, 0.1871]], "relaxed_in": "r²SCAN+rVV10", "starting_structure": "a guess, made by putting other elements into another crystal's structure, and relaxing or resizing it with learned potentials"}, "values": {"filled_shells": {"V 3d": {"electrons_per_atom": 3.9, "centre_eV": -2.48, "lower_mark_eV": -6.8, "upper_mark_eV": -0.4}, "S 3p": {"electrons_per_atom": 4.5, "centre_eV": -3.99, "lower_mark_eV": -6.2, "upper_mark_eV": -1.9}}, "states_at_the_fermi_level_per_eV_per_atom": 0.22, "mean_states_per_eV_per_atom_in_ranges_from_the_fermi_level": {"−1.5 to 0 eV": 0.5, "−0.3 to 0 eV": 0.34, "0 to 0.3 eV": 0.19, "0 to 1.5 eV": 0.52}, "shares_at_the_fermi_level_percent": {"V 3d": 81, "S 3p": 15, "the rest": 4}, "states_at_the_fermi_level_per_eV_per_atom_of_its_element": {"V 3d": 0.46, "S 3p": 0.054}}, "ground_state": {"method": "r²SCAN+rVV10", "program": "our DFT code", "energy_above_hull_meV_per_atom": 29, "magnetic_order": "antiferromagnetic", "kind_of_order_is_decided_in_this_method": false}, "notes_on_the_results": {"notes": ["Within 1.5 eV of the Fermi level the density of states, per eV and atom and averaged over about 0.1 eV, is highest (1.07) at +1.35 eV. Within 1.5 eV of the Fermi level it is lowest (0.11) at +0.40 eV.", "The remaining notes are on the crystal's structure and ground state.", "The crystal lies 29 meV per atom above another structure of this formula, one from the Materials Project in space group C2/m.", "The magnetic order is undecided, since the lowest states are too close to rank with confidence.", "In its magnetic order, a distortion shifts atoms by up to 0.02 Å, which is averaged out in the structure that is given."]}, "run_times": {"this_property": ["Our DFT code, r²SCAN+rVV10 single point with density of states (78 atoms, 84 k-points, 252-point k-mesh for the density of states, spin-polarised): 40 min on 32 vCPUs (AMD EPYC)."]}}